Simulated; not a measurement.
{"formula": "V2O5", "space_group": "Pmmn", "property": "shifts of the vibrations at Γ with pressure", "method": {"name": "harmonic modes at Γ, from force constants by displacements in r²SCAN+rVV10, in cells with 2% less and more volume, with the shape and atoms relaxed", "program": "The DFT code, with our own scripts for the modes and their slopes", "known_error": "In our tests on 14 insulators without moments, half of 62 measured slopes, all under 10 cm⁻¹ per GPa, were met within 0.4, and nine in ten within 1.1."}, "notes": ["A Grüneisen parameter is −d ln ν/d ln V, and a slope is that times the frequency over the bulk modulus, both at zero pressure and 0 K.", "In our tests, two codes' Grüneisen parameters differed by up to 0.15 for lines above 170 cm⁻¹, and mostly by up to 0.4 for those from 90 to 150, and none under 90 was compared. For a line near 90 cm⁻¹ that pressure softens fast, they were −5.9 and −4.4.", "Polar modes are taken at their transverse frequencies.", "The remaining notes are on the crystal's structure and ground state.", "A real form can lie above another if it is made at high pressure or temperature. DFT can also misrank two forms, as r²SCAN puts rutile above anatase, and hcp Co above bcc.", "In our tests on thirteen oxides of pentavalent V, the gap in r²SCAN was from 13% narrower than the measured one to 30% wider, and more often wider."], "caution": "The crystal's structure or ground state is in some doubt; see the notes after the results.", "structure": {"origin_choice": 2, "cell": {"a": 3.535, "b": 11.564, "c": 4.222}, "sites": [["V", "4e", 0.25, 0.1018, 0.1118], ["O", "2a", 0.25, 0.25, 1.0064], ["O", "4e", 0.25, 0.1032, 0.4852], ["O", "4e", 0.25, 0.5687, 0.9962]], "relaxed_in": "r²SCAN+rVV10", "starting_structure": "a calculated one from the Materials Project"}, "values": {"highest_mode_slope_cm-1_per_GPa": -10.0, "highest_mode_gruneisen_parameter": -0.46, "least_gruneisen_parameter_of_modes_from_50_cm-1": -1.0, "modes": [{"frequency_cm-1": 64, "symmetry": "Au", "allowed_in": "neither Raman nor infrared", "gruneisen_parameter": -1.0, "slope_cm-1_per_GPa": -1.3, "kinetic_energy_and_motion": "V 62%, O 38%"}, {"frequency_cm-1": 84, "symmetry": "B2u", "allowed_in": "infrared", "gruneisen_parameter": 2.6, "slope_cm-1_per_GPa": 4.5, "kinetic_energy_and_motion": "V 55%, O 45%"}, {"frequency_cm-1": 115, "symmetry": "Ag", "allowed_in": "Raman", "gruneisen_parameter": 1.9, "slope_cm-1_per_GPa": 4.5, "kinetic_energy_and_motion": "O 51%, V 49%"}, {"frequency_cm-1": 153, "symmetry": "B1g", "allowed_in": "Raman", "gruneisen_parameter": 0.5, "slope_cm-1_per_GPa": 1.6, "kinetic_energy_and_motion": "V 69%, O 31%"}, {"frequency_cm-1": 153, "symmetry": "B3g", "allowed_in": "Raman", "gruneisen_parameter": 1.4, "slope_cm-1_per_GPa": 4.3, "kinetic_energy_and_motion": "V 62%, O 38%"}, {"frequency_cm-1": 155, "symmetry": "B2g", "allowed_in": "Raman", "gruneisen_parameter": 0.5, "slope_cm-1_per_GPa": 1.7, "kinetic_energy_and_motion": "V 69%, O 31%"}, {"frequency_cm-1": 162, "symmetry": "B1u", "allowed_in": "infrared", "gruneisen_parameter": 3.1, "slope_cm-1_per_GPa": 10.5, "kinetic_energy_and_motion": "O 83%, V 17%"}, {"frequency_cm-1": 206, "symmetry": "B3g", "allowed_in": "Raman", "gruneisen_parameter": 0.56, "slope_cm-1_per_GPa": 2.4, "kinetic_energy_and_motion": "O 64%, V 36%"}, {"frequency_cm-1": 210, "symmetry": "Ag", "allowed_in": "Raman", "gruneisen_parameter": 1.5, "slope_cm-1_per_GPa": 6.6, "kinetic_energy_and_motion": "O 87%"}, {"frequency_cm-1": 214, "symmetry": "B3u", "allowed_in": "infrared", "gruneisen_parameter": -0.51, "slope_cm-1_per_GPa": -2.3, "kinetic_energy_and_motion": "O 98%"}, {"frequency_cm-1": 227, "symmetry": "B2g", "allowed_in": "Raman", "gruneisen_parameter": -0.99, "slope_cm-1_per_GPa": -4.7, "kinetic_energy_and_motion": "O 99%"}, {"frequency_cm-1": 283, "symmetry": "B2u", "allowed_in": "infrared", "gruneisen_parameter": 1.15, "slope_cm-1_per_GPa": 6.7, "kinetic_energy_and_motion": "O 91%"}, {"frequency_cm-1": 287, "symmetry": "Au", "allowed_in": "neither Raman nor infrared", "gruneisen_parameter": 0.59, "slope_cm-1_per_GPa": 3.5, "kinetic_energy_and_motion": "O 77%, V 23%"}, {"frequency_cm-1": 295, "symmetry": "B3u", "allowed_in": "infrared", "gruneisen_parameter": 0.31, "slope_cm-1_per_GPa": 1.9, "kinetic_energy_and_motion": "O 72%, V 28%"}, {"frequency_cm-1": 298, "symmetry": "B1g", "allowed_in": "Raman", "gruneisen_parameter": 0.22, "slope_cm-1_per_GPa": 1.4, "kinetic_energy_and_motion": "O 72%, V 28%"}, {"frequency_cm-1": 299, "symmetry": "B2g", "allowed_in": "Raman", "gruneisen_parameter": 0.25, "slope_cm-1_per_GPa": 1.6, "kinetic_energy_and_motion": "O 73%, V 27%"}, {"frequency_cm-1": 308, "symmetry": "B1u", "allowed_in": "infrared", "gruneisen_parameter": 0.74, "slope_cm-1_per_GPa": 4.7, "kinetic_energy_and_motion": "O 77%, V 23%"}, {"frequency_cm-1": 320, "symmetry": "Ag", "allowed_in": "Raman", "gruneisen_parameter": 0.74, "slope_cm-1_per_GPa": 4.9, "kinetic_energy_and_motion": "O 93%"}, {"frequency_cm-1": 327, "symmetry": "B3g", "allowed_in": "Raman", "gruneisen_parameter": 0.82, "slope_cm-1_per_GPa": 5.5, "kinetic_energy_and_motion": "O 86%"}, {"frequency_cm-1": 337, "symmetry": "B2u", "allowed_in": "infrared", "gruneisen_parameter": -0.91, "slope_cm-1_per_GPa": -6.3, "kinetic_energy_and_motion": "O 64%, V 36%"}, {"frequency_cm-1": 364, "symmetry": "B3g", "allowed_in": "Raman", "gruneisen_parameter": 0.09, "slope_cm-1_per_GPa": 0.7, "kinetic_energy_and_motion": "O 52%, V 48%"}, {"frequency_cm-1": 366, "symmetry": "B1u", "allowed_in": "infrared", "gruneisen_parameter": -0.08, "slope_cm-1_per_GPa": -0.6, "kinetic_energy_and_motion": "O 97%"}, {"frequency_cm-1": 411, "symmetry": "Ag", "allowed_in": "Raman", "gruneisen_parameter": -0.15, "slope_cm-1_per_GPa": -1.3, "kinetic_energy_and_motion": "O 77%, V 23%"}, {"frequency_cm-1": 432, "symmetry": "B2u", "allowed_in": "infrared", "gruneisen_parameter": 0.17, "slope_cm-1_per_GPa": 1.6, "kinetic_energy_and_motion": "O 83%, V 17%"}, {"frequency_cm-1": 479, "symmetry": "Ag", "allowed_in": "Raman", "gruneisen_parameter": -0.17, "slope_cm-1_per_GPa": -1.7, "kinetic_energy_and_motion": "O 55%, V 45%"}, {"frequency_cm-1": 481, "symmetry": "B1u", "allowed_in": "infrared", "gruneisen_parameter": -0.23, "slope_cm-1_per_GPa": -2.3, "kinetic_energy_and_motion": "O 69%, V 31%"}, {"frequency_cm-1": 494, "symmetry": "Au", "allowed_in": "neither Raman nor infrared", "gruneisen_parameter": 0.44, "slope_cm-1_per_GPa": 4.5, "kinetic_energy_and_motion": "O 85%, V 15%; stretches V–O"}, {"frequency_cm-1": 499, "symmetry": "B3u", "allowed_in": "infrared", "gruneisen_parameter": 0.41, "slope_cm-1_per_GPa": 4.2, "kinetic_energy_and_motion": "O 86%; stretches V–O"}, {"frequency_cm-1": 503, "symmetry": "B3g", "allowed_in": "Raman", "gruneisen_parameter": -0.07, "slope_cm-1_per_GPa": -0.7, "kinetic_energy_and_motion": "O 98%"}, {"frequency_cm-1": 543, "symmetry": "Ag", "allowed_in": "Raman", "gruneisen_parameter": 0.12, "slope_cm-1_per_GPa": 1.4, "kinetic_energy_and_motion": "O 61%, V 39%"}, {"frequency_cm-1": 636, "symmetry": "B1u", "allowed_in": "infrared", "gruneisen_parameter": 0.07, "slope_cm-1_per_GPa": 1.0, "kinetic_energy_and_motion": "O 53%, V 47%"}, {"frequency_cm-1": 703, "symmetry": "B1g", "allowed_in": "Raman", "gruneisen_parameter": 0.15, "slope_cm-1_per_GPa": 2.2, "kinetic_energy_and_motion": "O 97%; stretches V–O"}, {"frequency_cm-1": 703, "symmetry": "B2g", "allowed_in": "Raman", "gruneisen_parameter": 0.15, "slope_cm-1_per_GPa": 2.1, "kinetic_energy_and_motion": "O 97%; stretches V–O"}, {"frequency_cm-1": 796, "symmetry": "B2u", "allowed_in": "infrared", "gruneisen_parameter": 0.39, "slope_cm-1_per_GPa": 6.4, "kinetic_energy_and_motion": "O 95%; stretches V–O"}, {"frequency_cm-1": 975, "symmetry": "B3g", "allowed_in": "Raman", "gruneisen_parameter": 0.42, "slope_cm-1_per_GPa": 8.6, "kinetic_energy_and_motion": "O 83%, V 17%; stretches V–O"}, {"frequency_cm-1": 1016, "symmetry": "B2u", "allowed_in": "infrared", "gruneisen_parameter": -0.38, "slope_cm-1_per_GPa": -8.0, "kinetic_energy_and_motion": "O 78%, V 22%; stretches V–O"}, {"frequency_cm-1": 1019, "symmetry": "B1u", "allowed_in": "infrared", "gruneisen_parameter": -0.41, "slope_cm-1_per_GPa": -8.6, "kinetic_energy_and_motion": "O 77%, V 23%; stretches V–O"}, {"frequency_cm-1": 1035, "symmetry": "B3g", "allowed_in": "Raman", "gruneisen_parameter": -0.39, "slope_cm-1_per_GPa": -8.4, "kinetic_energy_and_motion": "O 78%, V 22%; stretches V–O"}, {"frequency_cm-1": 1036, "symmetry": "Ag", "allowed_in": "Raman", "gruneisen_parameter": -0.46, "slope_cm-1_per_GPa": -10.0, "kinetic_energy_and_motion": "O 76%, V 24%; stretches V–O"}], "bulk_modulus_GPa": 48, "percent_change_of_axes_for_1_percent_of_volume": {"a": 0.06, "b": -0.08, "c": 1.03}}, "measured": ["The measured highest Raman-active phonon that isn't an LO mode is 994 cm⁻¹, by Raman spectroscopy, on a powder (Ruan et al., Nature Communications, 2022).", "A measured frequency includes anharmonicity, which a harmonic one leaves out, and a mode that the measurement doesn't see can lie higher.", "Measured: bulk modulus 50 GPa."], "ground_state": {"method": "r²SCAN+rVV10", "program": "dft", "energy_above_hull_meV_per_atom": 13, "magnetic_order": "none"}, "notes_on_the_results": {"notes": ["A separate calculation of its harmonic spectrum, by frozen waves, found no imaginary mode at its own wavevectors.", "The remaining notes are on the crystal's structure and ground state.", "The crystal's relaxation moved far from the starting structure.", "The crystal lies 13 meV per atom above another structure of this formula, one from our own calculations in space group P4/n."]}, "run_times": {"this_property": ["r²SCAN+rVV10 relaxation in a fixed cell, 6 runs (14 atoms, 224 k-points): from 7 s (1 step) to 16 s (6 steps) on 16 vCPUs (AMD EPYC), summing to 69 s.", "r²SCAN+rVV10 finite-difference Γ-point phonons with their ground state, 3 runs (14 atoms, 100 k-points): 51 to 56 s each on 16 vCPUs (AMD EPYC), summing to 2.7 min.", "Together these used 61 vCPU-minutes."]}}